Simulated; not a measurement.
{"formula": "LaZnSnH", "space_group": "P4/nmm", "property": "band gap", "method": {"name": "HSE06, without phonons or spin–orbit coupling, but for the values that name the coupling", "program": "dft", "known_error": "In our tests HSE06 closed several narrow gaps, of up to 0.3 eV, and an optical one of 0.75 eV. A zero can also be false where the real crystal has a lower symmetry."}, "structure": {"origin_choice": 2, "cell": {"a": 4.433, "c": 7.889}, "sites": [["La", "2c", 0.25, 0.25, 0.3475], ["Zn", "2a", 0.75, 0.25, 0], ["Sn", "2c", 0.25, 0.25, 0.7967], ["H", "2b", 0.75, 0.25, 0.5]], "relaxed_in": "r²SCAN", "starting_structure": "a guess, made by putting other elements into another crystal's structure, and relaxing or resizing it with learned potentials"}, "values": {"band_gap_eV": 0.0, "band_gap_with_spin_orbit_eV": 0.0}, "ground_state": {"method": "r²SCAN", "program": "dft", "energy_above_hull_meV_per_atom": 0, "band_gap_eV": 0.0, "band_gap_with_spin_orbit_eV": 0.0, "magnetic_order": "none"}, "notes_on_the_results": {"notes": ["The valence and conduction bands overlap, by at least 0.53 eV.", "When HSE06 is made self-consistent with spin–orbit coupling, any gap is still under 0.05 eV."]}, "run_times": {"this_property": ["HSE06 single point with band energies (8 atoms, 108 k-points, bands at 9 k-points): 10 s on 16 vCPUs (AMD EPYC).", "HSE06+SOC single point with band energies (8 atoms, 108 k-points, bands at 3 k-points): 4.8 min on 16 vCPUs (Intel Xeon).", "Together these used 79 vCPU-minutes."]}}